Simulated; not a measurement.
{"reaction": "IrCp(cod) + NH3 → Ir(NH2)(cod) + CpH", "what": "Exchange of Cp in (1,5-cyclooctadiene)(cyclopentadienyl)iridium with NH3, in the gas", "ligands": {"Cp": "cyclopentadienyl", "cod": "1,5-cyclooctadiene", "NH2": "amido"}, "about": "Each species is calculated as one uncharged molecule in vacuum, in its lowest form found, whatever its form in a real solid, liquid or vapour. Molecules are chosen to fill series, and some have never been made.", "series": ["Exchange of Cp in MCp(cod) with NH3, in the gas", "Exchange of X in Ir(cod)X with NH3, in the gas"], "method": {"program": "The DFT code, in Gaussian basis sets, with all electrons and scalar relativity (X2C).", "structures": "Shapes, conformers and spins were searched with the learned potential OrbMol-v2. The lowest few of each spin were then relaxed in PBE0-D3(BJ), which also gave the harmonic vibrations. That used x2c-TZVPPall on C and H, and the energies' basis on other atoms.", "energies": "Single points on those structures, each with a search for lower electronic states, in x2c-TZVPPall (quadruple zeta from K on) with added diffuse functions, and with no counterpoise correction. Open shells are unrestricted, and so is a singlet where that lowers it. Each species has the spin that is lowest in ωB97M-V, which is the main method. ωB97M(2) is a double hybrid. Its second-order term can fail badly for a partly filled d shell, above all in the first row.", "CCSD(T)": "On restricted Hartree–Fock orbitals, in x2c-TZVPPall, plus MP2's change on going to x2c-QZVPPall with added diffuse functions. Hf to Hg instead have cc-pwCVTZ-PP and cc-pwCVQZ-PP, with core potentials. The valence is correlated, with any shells just under it, and the rest is frozen. It isn't extrapolated to a complete basis.", "thermal_terms": "An ideal gas at 1 bar, of rigid rotors with PBE0-D3(BJ)'s unscaled harmonic vibrations. The entropy of modes under about 100 cm⁻¹ is damped by Grimme's formula. Only one conformer counts, so entropies and free energies of floppy molecules are rough. All the methods share these terms, and the spin–orbit shift.", "charges_and_bond_orders": "Intrinsic charges and spin populations come from the DFT code's own form of intrinsic atomic orbitals, and bond orders are Wiberg–Mayer indices in similar orbitals.", "spin_orbit_coupling": "Its shift is that of self-consistent two-component PBE0, in a triple-zeta basis with spin–orbit core potentials on heavy atoms. A light degenerate radical has its first-order lowering instead, and a free F, Cl or Br atom has its hydride's shift plus that lowering (an atom's from the DFT code's built-in PBE atom)."}, "check_against_measurements": "This reaction counts as unchecked, as the check had too few cases like it. On 30 measured exchange enthalpies (nearly all the mean, per ligand, of replacing all of a centre's halides, methyls or hydrides with HF or water), ωB97M-V is off by a mean of 5 kJ/mol (11%), and passes the marks that were set beforehand.", "check_of_the_search": "Of 139 random reactions that were searched again, with 2.5 times the effort and other random starts, 0 of 263 species and 2 of 32 saddles came out over 4 kJ/mol lower. The largest fall in a barrier was 41 kJ/mol (13%). The reaction enthalpies moved by a mean of 0.1 kJ/mol (0.04%). That leaves out 1 whose repeat hadn't ended.", "doubts": ["Some of these results are doubtful; see the notes after them."], "products_less_reactants": {"enthalpy_at_298_K_kJ_per_mol": {"ωB97M-V": 232.5, "PBE0-D3(BJ)": 223.0, "r²SCAN-D4": 208.2, "ωB97M(2)": 250.2, "CCSD(T)": 226.2}, "agreement": "The 5 values agree on its sign. They span 42 kJ/mol, or 18% of ωB97M-V's.", "its_parts_kJ_per_mol": {"ωB97M-V electronic energy": 239.8, "spin–orbit shift": -2.0, "PBE0-D3(BJ) zero-point energy": -3.5, "heating to 298 K": -1.9}, "PBE0-D3(BJ)_entropy_at_298_K_J_per_mol_K": 40, "ωB97M-V_Gibbs_energy_at_1_bar_kJ_per_mol": {"298 K": 221, "500 K": 212, "700 K": 204}, "D3(BJ)_dispersion's_part_of_PBE0's_value_kJ_per_mol": 14.3}, "barrier": {"path": "One step, in the reactant's spin, in which one molecule of the co-reactant binds to the centre, and passes a hydrogen to the leaving ligand's donor atom. No other mechanism was searched, and one may be faster. Any complex of the two reactants isn't calculated here. Where a Lewis acid meets a base such as NH3 or H2O, the barrier from their complex can be higher by 100 kJ/mol or more.", "search": "It's the lowest found in 24 tries with the learned potential OrbMol-v2, refined in ωB97M-V. It was followed downhill to both sides in ωB97M-V too.", "check_against_measurements": "This kind of step is unchecked, as the check had no such case. A check on 9 measured activation energies (of β-hydride elimination from alkyls of B, Al and Ga, and of the decay of SiH4, Si2H6 and GeH4) missed its marks, as only 5 gave a saddle in PBE0. With ωB97M-V added for such saddles, 9 of the same cases give one, and ωB97M-V is off by a mean of 10 kJ/mol (6.3%), and most on Si2H6, whose saddle lies under its products. Its changes between like molecules are 83% off, and too few are clear for a verdict.", "notes": ["PBE0-D3(BJ) gave no saddle here that could be followed down to both sides, so for this barrier the structures and vibrations of the saddle and the reactants are ωB97M-V's.", "In enthalpy the saddle lies below the separate products, so parting those takes more than this barrier."], "from_the_separate_reactants_to_the_saddle_without_tunnelling": {"enthalpy_at_298_K_kJ_per_mol": {"ωB97M-V": 150.4, "PBE0-D3(BJ)": 127.4, "r²SCAN-D4": 104.9, "ωB97M(2)": 149.2, "CCSD(T)": 140.9}, "agreement": "The 5 values agree on its sign. They span 45 kJ/mol, or 30% of ωB97M-V's.", "its_parts_kJ_per_mol": {"ωB97M-V electronic energy": 158.1, "spin–orbit shift": -0.5, "ωB97M-V zero-point energy": -2.2, "heating to 298 K": -5.1}, "ωB97M-V_entropy_at_298_K_J_per_mol_K": -166, "ωB97M-V_Gibbs_energy_at_1_bar_kJ_per_mol": {"298 K": 200, "500 K": 233, "700 K": 267}, "D3(BJ)_dispersion's_part_of_PBE0's_value_kJ_per_mol": -14.0}, "saddle_in_ωB97M-V_with_PBE0's_charges_and_orders": {"imaginary_wavenumber_cm⁻¹": 942, "breaking": [{"bond": "N–H", "length_Å": 1.492, "order": 0.31}, {"bond": "Ir–C", "length_Å": 3.191, "order": 0.03}], "forming": [{"bond": "C–H", "length_Å": 1.251, "order": 0.54}, {"bond": "Ir–N", "length_Å": 2.052, "order": 0.55}], "moving_hydrogen's_intrinsic_charge_e": 0.25, "centre's_intrinsic_charge_e": 0.71, "atoms_Å": "Ir 0.000 0.000 0.000; C -0.754 0.147 -3.097; C 0.545 0.043 -2.434; C 0.791 1.224 -1.731; C -0.343 2.110 -1.964; C -1.202 1.508 -2.826; H -0.924 -0.338 -4.052; H 1.264 -0.745 -2.603; H 1.760 1.563 -1.400; H -0.462 3.085 -1.516; H -2.146 1.915 -3.156; C -0.748 1.061 2.725; C 0.681 1.593 2.561; C 1.205 1.365 1.152; C 1.958 0.231 0.795; C 2.316 -0.894 1.741; C 1.100 -1.413 2.514; C -0.177 -1.250 1.708; C -1.025 -0.124 1.826; H -0.954 0.807 3.771; H -1.453 1.847 2.452; H 0.697 2.661 2.779; H 1.355 1.132 3.283; H 1.375 2.274 0.585; H 2.663 0.337 -0.024; H 3.113 -0.582 2.425; H 2.726 -1.707 1.139; H 0.996 -0.900 3.471; H 1.242 -2.467 2.753; H -0.645 -2.180 1.408; H -2.083 -0.284 1.634; N -1.569 -0.994 -0.871; H -1.467 -0.437 -2.252; H -2.398 -1.094 -0.293; H -1.287 -1.938 -1.121"}}, "rates": {"method": "Transition-state theory for this one path, with no tunnelling or recrossing, for a free precursor molecule in 100 Pa of the co-reactant. It's capped where the step or its reverse would outrun the collisions of hard spheres 5 Å across. Where the two bind by over about 90 kJ/mol, most of the precursor can be held as their complex, and reacts more slowly than this. It's the forward rate alone, in the high-pressure limit, so a small molecule at a reactor's pressure can be far slower, and a surface far faster. The rates aren't checked against measurements, and an error of 10 kJ/mol changes one 8-fold at 300 °C. The methods share their entropies, whose error can be tenfold too, and isn't in the spread.", "200 °C": {"log10_of_the_rate_per_s": {"ωB97M-V": -16.8, "PBE0-D3(BJ)": -15.8, "r²SCAN-D4": -14.2, "ωB97M(2)": -18.8, "CCSD(T)": -16.1}, "spread_across_methods_in_powers_of_ten": 4.6, "in_ωB97M-V": {"set_by": "the products' parting", "ΔH_kJ_per_mol": 232, "log10_of_the_prefactor_of_exp(−ΔH/RT)_per_s": 8.8}}, "300 °C": {"log10_of_the_rate_per_s": {"ωB97M-V": -12.4, "PBE0-D3(BJ)": -11.5, "r²SCAN-D4": -10.2, "ωB97M(2)": -14.0, "CCSD(T)": -11.8}, "spread_across_methods_in_powers_of_ten": 3.8, "in_ωB97M-V": {"set_by": "the products' parting", "ΔH_kJ_per_mol": 232, "log10_of_the_prefactor_of_exp(−ΔH/RT)_per_s": 8.8}}, "400 °C": {"log10_of_the_rate_per_s": {"ωB97M-V": -10.2, "PBE0-D3(BJ)": -8.5, "r²SCAN-D4": -7.4, "ωB97M(2)": -10.6, "CCSD(T)": -9.5}, "spread_across_methods_in_powers_of_ten": 3.3, "in_ωB97M-V": {"set_by": "the saddle", "ΔH_kJ_per_mol": 152, "log10_of_the_prefactor_of_exp(−ΔH/RT)_per_s": 1.6}}}, "species": [{"species": "IrCp(cod)", "name": "(1,5-cyclooctadiene)(cyclopentadienyl)iridium", "formula": "C13H17Ir", "spin": "singlet", "spins_tried": ["singlet", "triplet"], "starts_relaxed": {"by the learned potential": 54, "by DFT, until clearly higher": 2}, "in_PBE0-D3(BJ)": {"bonds_to_the_centre": [{"ligand": "Cp", "count": 1, "binds": "by 5 of its 5 possible donor atoms", "distances_Å": {"Ir–C": [2.193, 2.23, 2.241, 2.266, 2.273]}, "sum_of_those_bonds'_orders": 1.24, "ligand's_intrinsic_charge_e": -0.38}, {"ligand": "cod", "count": 1, "binds": "by 4 of its 4 possible donor atoms", "distances_Å": {"Ir–C": [2.091, 2.1, 2.101, 2.105]}, "sum_of_those_bonds'_orders": 2.29, "ligand's_intrinsic_charge_e": -0.45}], "angles_degrees": {"Cp–Ir–cod": [180]}, "centre's_charge_e": {"intrinsic": 0.82, "Bader": 0.56}, "dipole_moment_D": 0.9, "highest_filled_level_eV": -5.67, "orbital_gap_eV": 5.47, "zero_point_energy_kJ_per_mol": 703.3, "entropy_at_298_K_J_per_mol_K": 458, "strongest_harmonic_infrared_bands_[cm⁻¹,km/mol]": [[822, 66], [3009, 131], [3060, 106], [3116, 52], [3136, 93]], "atoms_Å": "Ir 0.000 0.000 0.000; C 0.529 0.474 -2.075; C -0.030 1.673 -1.528; C -1.365 1.393 -1.168; C -1.652 0.036 -1.514; C -0.493 -0.528 -2.109; H 1.530 0.369 -2.464; H 0.483 2.612 -1.397; H -2.051 2.079 -0.695; H -2.598 -0.462 -1.370; H -0.403 -1.522 -2.517; C 0.137 0.827 2.923; C 1.585 0.470 2.602; C 1.768 0.217 1.114; C 1.695 -1.097 0.545; C 1.389 -2.340 1.346; C 0.127 -2.168 2.187; C -0.819 -1.160 1.554; C -0.819 0.225 1.921; H -0.133 0.533 3.946; H 0.018 1.912 2.876; H 2.247 1.280 2.916; H 1.907 -0.409 3.165; H 2.449 0.907 0.622; H 2.337 -1.283 -0.313; H 2.248 -2.628 1.966; H 1.236 -3.157 0.636; H 0.373 -1.850 3.203; H -0.385 -3.127 2.292; H -1.781 -1.572 1.260; H -1.782 0.729 1.882"}}, {"species": "NH3", "name": "ammonia", "formula": "H3N", "smiles": "N", "spin": "singlet"}, {"species": "Ir(NH2)(cod)", "name": "amido(1,5-cyclooctadiene)iridium", "formula": "C8H14IrN", "spin": "singlet", "spins_tried": ["singlet", "triplet"], "starts_relaxed": {"by the learned potential": 54, "by DFT, until clearly higher": 3}, "in_PBE0-D3(BJ)": {"bonds_to_the_centre": [{"ligand": "NH2", "count": 1, "distances_Å": {"Ir–N": 1.942}, "bond_order": 0.75, "relaxed_force_constant_N_per_m": 322, "ligand's_intrinsic_charge_e": -0.43}, {"ligand": "cod", "count": 1, "binds": "by 4 of its 4 possible donor atoms", "distances_Å": {"Ir–C": [2.025, 2.054, 2.112, 2.118]}, "sum_of_those_bonds'_orders": 2.54, "ligand's_intrinsic_charge_e": -0.28}], "angles_degrees": {"N–Ir–cod": [147]}, "centre's_charge_e": {"intrinsic": 0.71, "Bader": 0.63}, "dipole_moment_D": 0.82, "highest_filled_level_eV": -5.69, "orbital_gap_eV": 4.22, "zero_point_energy_kJ_per_mol": 546.7, "entropy_at_298_K_J_per_mol_K": 417, "strongest_harmonic_infrared_bands_[cm⁻¹,km/mol]": [[637, 81], [3020, 89], [3063, 76], [3099, 68], [3126, 65]], "atoms_Å": "Ir 0.000 0.000 0.000; N -0.711 -1.669 0.693; H -0.230 -2.559 0.716; H -1.339 -1.631 1.488; C 2.231 -0.423 -1.859; C 1.655 0.913 -2.353; C 0.356 1.273 -1.654; C 0.330 2.035 -0.462; C 1.542 2.634 0.211; C 2.596 1.566 0.489; C 1.939 0.205 0.648; C 1.834 -0.738 -0.440; H 3.324 -0.436 -1.959; H 1.857 -1.233 -2.489; H 1.485 0.855 -3.429; H 2.380 1.718 -2.207; H -0.519 1.322 -2.298; H -0.600 2.573 -0.269; H 1.212 3.066 1.159; H 1.960 3.462 -0.375; H 3.333 1.523 -0.316; H 3.154 1.811 1.394; H 2.043 -0.231 1.640; H 1.917 -1.795 -0.184"}}, {"species": "CpH", "name": "cyclopentadiene", "formula": "C5H6", "smiles": "C1=CCC=C1", "spin": "singlet"}], "notes_on_the_results": {"doubts": ["By the learned potential, Ir(NH2)(cod) has a rearranged form, with 1 C–H bond broken, that is about 12 kJ/mol lower. The values are for the intact form."]}, "run_times": ["search over shapes, conformers and spins, with the learned potential OrbMol-v2, 4 runs (4 to 31 atoms): 11 to 294 s each on 4 vCPUs (AMD EPYC, Intel Xeon).", "PBE0-D3(BJ) relaxations and vibrations, in the DFT code, 2 runs (24 to 31 atoms): 364 to 476 s each on 16 vCPUs (AMD EPYC).", "single points in four functionals, with PBE0's charges and bond orders, in the DFT code, 4 runs (24 to 35 atoms): 216 to 448 s each on 16 vCPUs (AMD EPYC).", "PBE0-D3(BJ) relaxations and vibrations, in the DFT code, 2 runs (4 to 11 atoms): 7 to 23 s each on 4 vCPUs (AMD EPYC).", "single points in four functionals, with PBE0's charges and bond orders, in the DFT code, 3 runs (4 to 11 atoms): 7 to 40 s each on 4 vCPUs (AMD EPYC).", "PBE0 single points without and with spin–orbit coupling, in the DFT code, 3 runs (31 to 35 atoms): 18 to 22 s each on 16 vCPUs (AMD EPYC).", "CCSD(T) in a triple-zeta basis, and MP2 in a quadruple-zeta one, in the DFT code, 4 runs (24 to 35 atoms): 38 to 178 s each on one H200.", "PBE0 single points without and with spin–orbit coupling, in the DFT code, 3 runs (4 to 11 atoms): 3 to 6 s each on 4 vCPUs (AMD EPYC).", "CCSD(T) in a triple-zeta basis, and MP2 in a quadruple-zeta one, in the DFT code, 2 runs (4 atoms): 3 to 4 s each on 4 vCPUs (AMD EPYC).", "PBE0 single points without and with spin–orbit coupling, in the DFT code (24 atoms): 25 s on 8 vCPUs (AMD EPYC).", "CCSD(T) in a triple-zeta basis, and MP2 in a quadruple-zeta one, in the DFT code (11 atoms): 24 s on 8 vCPUs (AMD EPYC).", "search for the saddle point, with the learned potential OrbMol-v2 (35 atoms): 1,090 s on 4 vCPUs (AMD EPYC).", "PBE0-D3(BJ) saddle search and vibrations, in the DFT code (35 atoms): 1,465 s on 16 vCPUs (AMD EPYC).", "ωB97M-V saddle search, relaxations and vibrations, in the DFT code (35 atoms): 900 s on 32 vCPUs (AMD EPYC)."]}